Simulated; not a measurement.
{"material": "amorphous SiO₂/largely crystalline HfO₂ with an oxide layer of 75% Ta and 25% Ba", "family": "dipole layers between amorphous silica and largely crystalline hafnia", "design": {"dopant": "Ta", "codopant": "Ba", "share": 25}, "added_cations_1e14_per_cm2": {"Ba": 1.81, "Ta": 5.44}, "method": "Learned potentials made this structure. NEP89 quenched the two films, and PET-MAD relaxed them, and then, with every mass set to 25 u, melted the middle of the stack at 5000 K, held it at 3200 K for 4.5 ps, cooled it to 1400 K in 9 ps and then to 100 K, and relaxed it. r²SCAN at 500 eV (PAW, Γ point, dipole correction) then relaxed it for up to 12 steps, towards 0.12 eV/Å. Atoms tagged 0 stayed where the potentials put them, and those tagged 2 moved as one body. The undoped stacks' and crystalline oxides' values were calculated beforehand in the DFT code, with the same PAW files. A threshold shift is the vacuum step of a blank, which is the same stack with a layer of HfO₂, less this stack's.", "check_against_measurements": "This method missed its check: for six elements, differences between mean shifts were 0.32 V off, where 0.25 was allowed and predicting no change gives 0.44. That supports a large change's direction, and not its size. The other quantities are unchecked. No measured shift was compared for Ba.", "limits": "There is no silicon channel, gate metal or fixed charge, and the layer was put at the interface by hand. The potentials have no explicit long-range electrostatics. PET-MAD's energies favour large dipoles more than r²SCAN's do, so it probably exaggerates differences between layers. The slab's free faces can set its gap. The melt's height is fixed by an assumed volume for each oxide, which the added thickness mostly repeats.", "note": "This is one small glass. Its step scatters from glass to glass by 0.6 to 1.2 V, depending on the layer, so only the mean of many is a prediction. A state's shares are as the DFT code divides it among the atoms, and another division would give other shares.", "zero_of_the_shifts": "The blank only adds HfO₂ to HfO₂, which should shift nothing, yet its vacuum step lies 0.26 ± 0.05 V from that of the stack with no layer, for an unknown cause. So the zero of these shifts is unsure by about that much, and those from the blank were mostly more negative than the measured ones.", "threshold_shift_of_all_cells_V": {"mean": -0.51, "standard_error": 0.082, "cells": 127, "mean_from_the_stack_with_no_layer": -0.246}, "r2SCAN": {"vacuum_step_hafnia_less_silica_eV": -1.579, "slab_gap_eV": 4.033, "highest_filled_state_shares": {"O": 0.93, "Si": 0.04, "Hf": 0.0, "Ba": 0.03, "Ta": 0.01}, "lowest_empty_state_shares": {"O": 0.36, "Si": 0.0, "Hf": 0.32, "Ba": 0.0, "Ta": 0.32}, "threshold_shift_V": 0.288, "largest_force_left_eV_per_angstrom": 0.09, "dopants": {"Ba": {"effective_coordination_number": 5.55, "oxygen_bond_angstrom": 2.704, "share_of_its_oxygens_on_Si": 0.54, "share_of_its_oxygens_on_Hf": 0.31}, "Ta": {"effective_coordination_number": 4.47, "oxygen_bond_angstrom": 1.905, "share_of_its_oxygens_on_Si": 0.28, "share_of_its_oxygens_on_Hf": 0.48}}, "Si_O_Si_bridges": 43, "oxygens_on_one_Si": 10, "O_O_bonds": 0}, "structure_from_the_learned_potentials": {"cell_angstrom": [10.5, 10.5, 30.0], "elements": "O Si O Si O O O Si Si Si Si O O O O O O O Si O O O O O O O O Si Si O O O Si Si Si Si O O O O O Si O Si Si O O Si O O O Si Si Si O O Si O O O O O O O O O O Si Si O O Si O O O Hf Hf O O O O Hf Hf O O Hf O O O Hf Hf O Hf O O O O O O Hf Hf Hf O Hf Hf O O O O O O O O O Hf Hf Hf O O O O Hf Hf O O O Hf O O Hf O Hf Hf O Hf O O O O Hf O O O O Ba Ta O O Ta O Ba Ta O O O O O Ta O O Ta O O Ta O O O O O", "tags": "0001110010001000011100110010001011000011000011100001111111001111101111101221112211222212211111211122221112111111111222212222221111212121221222221111111111111111111111111", "positions_angstrom": [[5.39, 8.342, 5.94], [2.246, 3.444, 6.024], [2.34, 6.485, 8.008], [2.55, 9.133, 11.405], [8.25, 2.629, 10.235], [6.074, 7.359, 12.934], [1.194, 2.421, 5.307], [0.856, 8.887, 6.523], [7.892, 4.228, 10.116], [4.861, 2.137, 6.639], [2.404, 6.354, 6.379], [0.125, 1.775, 7.632], [9.681, 9.463, 10.402], [1.341, 10.381, 6.085], [5.27, 7.155, 8.256], [6.27, 3.005, 6.651], [5.158, 4.375, 8.499], [3.218, 4.295, 9.858], [2.873, 1.859, 11.048], [5.356, 4.15, 13.487], [3.773, 2.955, 5.732], [7.704, 4.504, 8.534], [8.931, 1.143, 12.36], [4.786, 0.911, 14.193], [3.962, 6.274, 6.01], [1.108, 8.76, 8.12], [2.637, 8.308, 10.009], [6.443, 4.4, 7.503], [5.823, 9.786, 6.554], [7.312, 9.922, 5.965], [7.378, 0.149, 10.432], [1.628, 7.661, 5.784], [4.276, 2.348, 17.094], [6.498, 3.727, 12.523], [0.986, 2.712, 8.612], [5.941, 8.342, 9.112], [6.418, 5.698, 6.511], [5.719, 9.681, 8.183], [2.717, 3.157, 12.086], [2.749, 0.285, 11.565], [4.353, 1.982, 8.19], [0.433, 1.247, 6.128], [5.031, 0.62, 6.08], [8.786, 10.09, 6.518], [10.265, 8.222, 11.255], [5.294, 8.1, 10.565], [3.645, 8.494, 12.441], [1.553, 7.498, 9.022], [9.752, 8.802, 6.255], [9.444, 0.815, 5.666], [1.853, 4.984, 5.689], [2.898, 4.696, 11.396], [0.035, 4.393, 10.871], [4.788, 7.385, 11.942], [0.83, 0.269, 16.787], [7.718, 6.738, 14.968], [7.746, 1.473, 11.27], [4.38, 2.166, 10.512], [0.121, 3.906, 9.259], [8.699, 10.322, 8.133], [7.553, 8.28, 9.321], [9.09, 5.131, 10.748], [3.901, 5.952, 11.836], [0.309, 7.197, 10.046], [1.75, 1.921, 9.833], [2.088, 3.343, 7.623], [1.361, 5.251, 11.329], [8.345, 9.681, 9.552], [4.301, 3.227, 9.253], [6.563, 4.478, 11.031], [6.534, 2.112, 12.126], [5.295, 6.881, 6.654], [6.242, 9.301, 19.155], [7.766, 0.497, 24.689], [7.438, 9.247, 22.876], [4.774, 5.751, 20.568], [7.588, 0.392, 18.636], [8.871, 7.65, 20.669], [10.207, 0.502, 24.638], [4.91, 9.253, 22.68], [6.977, 9.654, 14.327], [10.412, 2.191, 17.113], [1.076, 3.997, 23.165], [2.515, 3.996, 24.691], [4.956, 7.502, 24.638], [8.912, 5.747, 24.265], [10.316, 2.517, 15.068], [7.766, 3.997, 24.693], [2.189, 2.247, 22.877], [10.225, 2.323, 20.517], [7.426, 7.363, 19.253], [1.046, 1.909, 18.917], [7.565, 3.999, 19.457], [6.041, 0.431, 21.093], [2.516, 0.496, 24.691], [9.145, 2.864, 18.623], [4.302, 8.466, 15.632], [0.877, 7.54, 20.932], [7.438, 2.248, 22.878], [3.661, 5.746, 24.266], [3.662, 9.246, 24.265], [6.326, 3.998, 23.166], [1.034, 5.847, 19.068], [10.104, 5.767, 20.544], [10.111, 9.357, 20.596], [2.188, 9.247, 22.876], [5.918, 3.898, 21.012], [6.11, 7.472, 20.982], [6.624, 2.131, 19.193], [0.775, 4.001, 21.023], [0.69, 0.584, 21.173], [8.879, 0.47, 20.156], [4.05, 2.101, 18.725], [10.401, 3.33, 12.104], [5.022, 2.027, 20.526], [1.075, 0.497, 23.165], [8.912, 2.248, 24.266], [10.207, 4.002, 24.635], [10.161, 2.254, 22.681], [8.689, 5.72, 19.015], [7.767, 7.497, 24.69], [1.076, 7.497, 23.163], [8.911, 9.247, 24.265], [2.516, 7.496, 24.689], [10.16, 9.256, 22.679], [10.16, 5.756, 22.68], [4.757, 9.225, 20.562], [1.128, 9.529, 19.238], [8.739, 8.885, 18.326], [1.957, 7.674, 18.954], [2.188, 5.746, 22.876], [2.458, 0.541, 18.61], [6.326, 7.497, 23.165], [3.558, 0.382, 20.412], [6.325, 0.496, 23.164], [6.195, 5.593, 19.174], [7.439, 5.746, 22.879], [10.207, 7.502, 24.636], [3.615, 7.464, 20.316], [3.661, 2.246, 24.267], [4.911, 2.253, 22.682], [4.956, 4.001, 24.638], [4.957, 0.499, 24.637], [4.91, 5.756, 22.681], [2.612, 10.226, 14.58], [7.833, 8.049, 13.808], [3.743, 3.872, 16.899], [6.244, 10.338, 16.853], [6.325, 0.85, 15.086], [3.266, 1.11, 16.729], [5.358, 5.625, 15.404], [2.432, 4.747, 18.11], [6.285, 7.401, 17.394], [9.166, 7.762, 12.36], [3.054, 6.423, 17.618], [8.763, 3.963, 20.96], [3.625, 9.161, 18.392], [9.972, 9.32, 16.825], [7.766, 1.909, 14.608], [8.872, 0.662, 17.134], [5.142, 8.818, 17.176], [0.758, 8.044, 17.223], [5.728, 2.285, 16.433], [9.252, 2.637, 13.527], [3.414, 4.516, 19.759], [1.08, 8.815, 12.051], [9.384, 8.879, 15.142], [8.02, 4.03, 13.176], [1.047, 3.876, 17.183]]}, "structure_after_r2SCAN": {"cell_angstrom": [10.5, 10.5, 30.0], "elements": "O Si O Si O O O Si Si Si Si O O O O O O O Si O O O O O O O O Si Si O O O Si Si Si Si O O O O O Si O Si Si O O Si O O O Si Si Si O O Si O O O O O O O O O O Si Si O O Si O O O Hf Hf O O O O Hf Hf O O Hf O O O Hf Hf O Hf O O O O O O Hf Hf Hf O Hf Hf O O O O O O O O O Hf Hf Hf O O O O Hf Hf O O O Hf O O Hf O Hf Hf O Hf O O O O Hf O O O O Ba Ta O O Ta O Ba Ta O O O O O Ta O O Ta O O Ta O O O O O", "tags": "0001110010001000011100110010001011000011000011100001111111001111101111101221112211222212211111211122221112111111111222212222221111212121221222221111111111111111111111111", "positions_angstrom": [[5.39, 8.342, 5.94], [2.246, 3.444, 6.024], [2.34, 6.485, 8.008], [2.53, 9.106, 11.374], [8.217, 2.548, 10.163], [6.022, 7.18, 12.848], [1.194, 2.421, 5.307], [0.856, 8.887, 6.523], [7.866, 4.154, 10.098], [4.861, 2.137, 6.639], [2.404, 6.354, 6.379], [0.125, 1.775, 7.632], [9.668, 9.382, 10.386], [1.341, 10.381, 6.085], [5.27, 7.155, 8.256], [6.27, 3.005, 6.651], [5.158, 4.375, 8.499], [3.189, 4.28, 9.847], [2.852, 1.824, 11.031], [5.211, 3.945, 13.343], [3.773, 2.955, 5.732], [7.704, 4.504, 8.534], [8.908, 1.002, 12.244], [4.702, 0.632, 14.065], [3.962, 6.274, 6.01], [1.108, 8.76, 8.12], [2.645, 8.294, 9.986], [6.443, 4.4, 7.503], [5.823, 9.786, 6.554], [7.312, 9.922, 5.965], [7.334, 0.045, 10.364], [1.628, 7.661, 5.784], [4.135, 1.999, 16.968], [6.43, 3.573, 12.46], [0.986, 2.712, 8.612], [5.941, 8.342, 9.112], [6.418, 5.698, 6.511], [5.719, 9.681, 8.183], [2.661, 3.109, 12.065], [2.712, 0.248, 11.538], [4.353, 1.982, 8.19], [0.433, 1.247, 6.128], [5.031, 0.62, 6.08], [8.786, 10.09, 6.518], [10.251, 8.136, 11.232], [5.28, 8.105, 10.557], [3.616, 8.445, 12.406], [1.553, 7.498, 9.022], [9.752, 8.802, 6.255], [9.444, 0.815, 5.666], [1.853, 4.984, 5.689], [2.84, 4.645, 11.387], [-0.012, 4.32, 10.889], [4.735, 7.324, 11.885], [0.71, -0.112, 16.652], [7.591, 6.489, 14.883], [7.718, 1.37, 11.175], [4.357, 2.158, 10.507], [0.121, 3.906, 9.259], [8.699, 10.322, 8.133], [7.555, 8.214, 9.266], [9.044, 5.054, 10.766], [3.829, 5.913, 11.811], [0.324, 7.133, 10.028], [1.739, 1.89, 9.814], [2.088, 3.343, 7.623], [1.299, 5.184, 11.371], [8.351, 9.607, 9.514], [4.291, 3.227, 9.249], [6.524, 4.362, 10.996], [6.507, 1.973, 12.042], [5.295, 6.881, 6.654], [6.058, 8.9, 18.995], [7.563, 0.066, 24.524], [7.235, 8.816, 22.711], [4.603, 5.336, 20.403], [7.424, -0.036, 18.473], [8.686, 7.238, 20.484], [10.004, 0.071, 24.474], [4.706, 8.822, 22.515], [6.921, 9.397, 14.233], [10.259, 1.795, 16.979], [0.873, 3.566, 23.0], [2.312, 3.565, 24.526], [4.754, 7.07, 24.473], [8.709, 5.316, 24.1], [10.248, 2.171, 14.95], [7.563, 3.566, 24.529], [1.986, 1.816, 22.712], [10.039, 1.898, 20.355], [7.243, 6.939, 19.077], [0.869, 1.483, 18.774], [7.388, 3.578, 19.298], [5.864, -0.004, 20.942], [2.313, 0.065, 24.526], [8.984, 2.467, 18.474], [4.154, 8.14, 15.462], [0.69, 7.128, 20.766], [7.235, 1.817, 22.713], [3.458, 5.315, 24.101], [3.458, 8.814, 24.1], [6.123, 3.567, 23.001], [0.863, 5.441, 18.912], [9.923, 5.347, 20.369], [9.936, 8.943, 20.435], [1.985, 8.816, 22.712], [5.737, 3.486, 20.847], [5.93, 7.053, 20.814], [6.469, 1.693, 19.06], [0.587, 3.575, 20.853], [0.514, 0.157, 21.007], [8.709, 0.048, 19.993], [3.88, 1.74, 18.59], [10.32, 3.224, 12.084], [4.865, 1.603, 20.371], [0.872, 0.066, 23.001], [8.709, 1.816, 24.102], [10.004, 3.571, 24.47], [9.958, 1.823, 22.516], [8.512, 5.301, 18.852], [7.564, 7.066, 24.526], [0.873, 7.066, 22.998], [8.708, 8.816, 24.1], [2.313, 7.064, 24.524], [9.957, 8.825, 22.514], [9.957, 5.325, 22.515], [4.58, 8.808, 20.405], [0.942, 9.125, 19.063], [8.552, 8.478, 18.143], [1.779, 7.272, 18.789], [1.985, 5.314, 22.712], [2.308, 0.15, 18.455], [6.123, 7.066, 23.0], [3.4, -0.028, 20.244], [6.122, 0.065, 23.0], [6.017, 5.176, 19.0], [7.236, 5.315, 22.714], [10.004, 7.071, 24.471], [3.446, 7.053, 20.138], [3.458, 1.815, 24.102], [4.708, 1.822, 22.518], [4.753, 3.57, 24.473], [4.754, 0.068, 24.472], [4.707, 5.325, 22.516], [2.453, 9.975, 14.465], [7.775, 7.791, 13.722], [3.596, 3.512, 16.738], [6.09, 9.991, 16.71], [6.229, 0.57, 14.968], [3.141, 0.753, 16.587], [5.128, 5.41, 15.244], [2.272, 4.362, 17.949], [6.071, 7.032, 17.244], [9.154, 7.606, 12.292], [2.878, 6.042, 17.446], [8.568, 3.543, 20.805], [3.436, 8.778, 18.219], [9.854, 8.942, 16.703], [7.662, 1.669, 14.513], [8.733, 0.263, 16.993], [4.974, 8.482, 17.02], [0.603, 7.619, 17.06], [5.609, 1.941, 16.355], [9.149, 2.451, 13.464], [3.231, 4.133, 19.604], [1.062, 8.758, 12.023], [9.322, 8.577, 14.996], [7.912, 3.873, 13.186], [0.891, 3.47, 17.056]]}, "run_times": ["melt and quench of 2 cells with the learned potential PET-MAD, 64 runs (169 atoms): 2,035 to 5,130 s each on 4 vCPUs (AMD EPYC, Intel Xeon).", "r²SCAN relaxation, 128 runs (169 atoms): 124 to 1,449 s each on 16 vCPUs (AMD EPYC, Intel Xeon).", "HSE06 single point, 4 runs (169 atoms): 440 to 736 s each on 16 vCPUs (AMD EPYC, Intel Xeon)."]}